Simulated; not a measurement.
{"formula": "Rb7NaZn2O6", "space_group": "P-1", "property": "orbital make-up of the electronic states", "method": {"name": "r²SCAN, with Löwdin's projections of the states", "program": "our DFT code", "known_error": "In our tests on 61 crystals, our DFT code and VASP agreed within 0.05 eV on a centre and 1 point on a share nine times in ten, but another choice of orbitals often changes a share by 10 to 60% of itself, and typically moves a centre by 0.1 eV, or by 0.3 for an early metal's d and 0.7 for a metal's p."}, "notes": ["Our DFT code projects the states on free atoms' orbitals, made orthogonal by Löwdin's method, and our own script averages over energy, so counts and shares are approximate.", "A shell's centre is the mean energy of the middle 80% of its filled states, over all its element's atoms, and its marks are the means around their 10% and 90% points. Its count includes its share of the bonds, so a formally empty shell has one too.", "What a shell has below the lowest energy that is counted, as in the 2s bands of N, O and F, is left out, so its count can be short.", "In our tests against measurement (in arXiv:1505.05245 and arXiv:2007.11150), r²SCAN put the d states of Zn and Cd 1.6 to 3.2 eV too high.", "Energies are from the valence-band top, and states are counted down to −12 eV, or −17 for Rb 4p and Zn 3d. A shell may have gaps between its marks, so its centre is a mean and needn't be a level. Weight in a distant band can pull a mark far out, and the centre too.", "The shares of the highest filled and the lowest empty state are means over any states that are degenerate with them. Those within 0.3 eV can differ, since a flatter band nearby can outweigh that state.", "These states are calculated without spin–orbit coupling, which would split Rb 4p.", "The remaining notes are on the crystal's structure and ground state.", "The gap of an oxide of Zn, Cd, In or tetravalent Sn in r²SCAN is often half the real one."], "caution": "Some of these results are doubtful; see the notes after them.", "values": {"filled_shells": {"Rb 4p": {"electrons_per_atom": 6.0, "centre_eV": -10.77, "lower_mark_eV": -11.3, "upper_mark_eV": -10.3}, "Zn 3d": {"electrons_per_atom": 9.9, "centre_eV": -5.08, "lower_mark_eV": -5.2, "upper_mark_eV": -3.6}, "O 2p": {"electrons_per_atom": 5.4, "centre_eV": -1.03, "lower_mark_eV": -3.1, "upper_mark_eV": -0.1}}, "shares_within_0.3_eV_of_the_valence_band_top_percent": {"O 2p": 84, "Zn 3d": 10, "the rest": 6}, "shares_within_0.3_eV_of_the_conduction_band_bottom_percent": {"O 2p": 7, "Zn 3d": 1, "the rest": 92}, "shares_of_the_highest_filled_state_percent": {"O 2p": 84, "Zn 3d": 11, "the rest": 5}, "shares_of_the_lowest_empty_state_percent": {"O 2p": 4, "Zn 3d": 1, "the rest": 95}}, "structure": {"cell": {"a": 7.088, "b": 9.402, "c": 11.204, "alpha": 105.83, "beta": 91.97, "gamma": 108.87}, "sites": [["Rb", "2i", 0.0137, 0.3774, 0.3149], ["Rb", "2i", 0.0264, 0.0173, 0.3162], ["Rb", "2i", 0.0634, 0.8391, 0.022], ["Rb", "2i", 0.2854, 0.563, 0.0896], ["Rb", "2i", 0.4517, 0.1651, 0.5972], ["Rb", "2i", 0.4653, 0.9839, 0.8141], ["Rb", "2i", 0.473, 0.6346, 0.6313], ["Na", "2i", 0.1966, 0.3869, 0.7834], ["Zn", "2i", 0.0814, 0.7533, 0.438], ["Zn", "2i", 0.4115, 0.2528, 0.0584], ["O", "2i", 0.1537, 0.7461, 0.2748], ["O", "2i", 0.1986, 0.3272, 0.5531], ["O", "2i", 0.2224, 0.1778, 0.162], ["O", "2i", 0.2715, 0.8364, 0.5831], ["O", "2i", 0.3099, 0.6723, 0.8786], ["O", "2i", 0.3189, 0.2479, 0.8946]], "relaxed_in": "r²SCAN", "starting_structure": "a calculated one from the Materials Project"}, "ground_state": {"method": "r²SCAN", "program": "our DFT code", "energy_above_hull_meV_per_atom": 1, "magnetic_order": "none"}, "notes_on_the_results": {"notes": ["The highest energy at which Rb 4p holds most of the states is −10.16 eV, and the next band begins 4.85 eV above that.", "The rest of the states lies in shells that aren't named, such as most elements' outer s, or in no orbital, as between the atoms. At the conduction-band bottom it is so large that the named shells are a poor description. Most metals' empty p shells aren't projected on, so their neighbours' counts and shares take in part of that weight."]}, "run_times": {"this_property": ["Our DFT code, r²SCAN single point with density of states (32 atoms, 36 k-points, 378-point k-mesh for the density of states): 2.6 min on 16 vCPUs (AMD EPYC)."]}}